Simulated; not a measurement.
{"material": "amorphous SiO₂/largely crystalline HfO₂ with an oxide layer of 50% C and 50% Sr", "family": "dipole layers between amorphous silica and largely crystalline hafnia", "design": {"dopant": "C", "codopant": "Sr", "share": 50}, "added_cations_1e14_per_cm2": {"C": 3.63, "Sr": 3.63}, "method": "Learned potentials made this structure. NEP89 quenched the two films, and PET-MAD relaxed them, and then, with every mass set to 25 u, melted the middle of the stack at 5000 K, held it at 3200 K for 4.5 ps, cooled it to 1400 K in 9 ps and then to 100 K, and relaxed it. r²SCAN at 500 eV (PAW, Γ point, dipole correction) then relaxed it for up to 12 steps, towards 0.12 eV/Å. Atoms tagged 0 stayed where the potentials put them, and those tagged 2 moved as one body. The undoped stacks' and crystalline oxides' values were calculated beforehand in the DFT code, with the same PAW files. A threshold shift is the vacuum step of a blank, which is the same stack with a layer of HfO₂, less this stack's. In trials with C alone, no chain of bonds joined the silica to the hafnia in 12 of 16 cells. The shift of such a cell is that of two separate faces with the oxide between them, and not of a bonded gate stack. About half of the carbon was free CO₂.", "check_against_measurements": "This method missed its check: for six elements, differences between mean shifts were 0.32 V off, where 0.25 was allowed and predicting no change gives 0.44. That supports a large change's direction, and not its size. The other quantities are unchecked. No measured shift was compared for C. Measured with Sr alone, in other stacks: the most negative of five caps of unknown dose (Kirsch et al., Applied Physics Letters, 2008), whose shifts were 0.25 to 0.6 V in size (Sivasubramani et al., VLSI Symposium 2007).", "limits": "There is no silicon channel, gate metal or fixed charge, and the layer was put at the interface by hand. The potentials have no explicit long-range electrostatics. PET-MAD's energies favour large dipoles more than r²SCAN's do, so it probably exaggerates differences between layers. The slab's free faces can set its gap. The melt's height is fixed by an assumed volume for each oxide, which the added thickness mostly repeats.", "note": "This is one small glass. Its step scatters from glass to glass by 0.6 to 1.2 V, depending on the layer, so only the mean of many is a prediction. A state's shares are as the DFT code divides it among the atoms, and another division would give other shares.", "zero_of_the_shifts": "The blank only adds HfO₂ to HfO₂, which should shift nothing, yet its vacuum step lies 0.26 ± 0.05 V from that of the stack with no layer, for an unknown cause. So the zero of these shifts is unsure by about that much, and those from the blank were mostly more negative than the measured ones.", "threshold_shift_of_all_cells_V": {"mean": -0.908, "standard_error": 0.102, "cells": 125, "mean_from_the_stack_with_no_layer": -0.639}, "r2SCAN": {"vacuum_step_hafnia_less_silica_eV": 0.509, "slab_gap_eV": 3.606, "highest_filled_state_shares": {"O": 0.95, "Si": 0.0, "Hf": 0.05, "Sr": 0.0, "C": 0.0}, "lowest_empty_state_shares": {"O": 0.7, "Si": 0.27, "Hf": 0.0, "Sr": 0.02, "C": 0.01}, "threshold_shift_V": -1.971, "largest_force_left_eV_per_angstrom": 0.157, "dopants": {"C": {"effective_coordination_number": 2.95, "oxygen_bond_angstrom": 1.29, "share_of_its_oxygens_on_Si": 0.0, "share_of_its_oxygens_on_Hf": 0.5}, "Sr": {"effective_coordination_number": 6.01, "oxygen_bond_angstrom": 2.591, "share_of_its_oxygens_on_Si": 0.05, "share_of_its_oxygens_on_Hf": 0.67}}, "Si_O_Si_bridges": 48, "oxygens_on_one_Si": 0, "O_O_bonds": 0}, "structure_from_the_learned_potentials": {"cell_angstrom": [10.5, 10.5, 30.0], "elements": "O Si O O O O O O O O O O O Si Si Si O O Si Si O O O O Si Si O Si Si O Si O Si O O O O Si O Si Si O O O Si O O O O O Si O O O O O O O Si O Si O Si O O Si Si Si Si O O O Hf O O Hf Hf O O O O O O O O O O O O Hf O O O Hf O Hf O O O O O O Hf O Hf O O Hf Hf Hf O O Hf O O O Hf Hf O O O O Hf O Hf Hf O Hf O Hf O Hf O O Hf Hf O O O Hf O O O Hf Sr C O O O Sr C O O O C O Sr O C O O O O Sr", "tags": "01100111000100001100110111110001100100111000001010010110000111100011001111121122222111212221111211212221112211212222112211212122112221122211121211111111111111111111", "positions_angstrom": [[9.02, 7.674, 6.219], [7.999, 8.009, 12.287], [3.25, 8.848, 12.789], [6.569, 7.898, 8.829], [5.704, 0.952, 7.871], [1.712, 6.889, 13.21], [7.058, 6.739, 12.705], [2.568, 1.79, 9.825], [7.184, 9.766, 6.281], [5.627, 4.313, 5.653], [6.888, 3.154, 7.538], [1.22, 3.026, 11.734], [9.786, 10.264, 6.179], [10.114, 6.482, 6.557], [3.222, 9.884, 6.499], [6.782, 3.162, 5.91], [9.503, 7.736, 12.936], [3.743, 2.401, 17.012], [4.653, 4.762, 6.919], [9.652, 3.538, 6.194], [5.656, 6.136, 10.54], [0.602, 7.336, 10.817], [3.261, 10.345, 8.051], [5.825, 2.779, 9.92], [5.814, 5.852, 12.12], [1.873, 6.658, 10.012], [2.264, 9.8, 10.351], [0.27, 6.879, 12.357], [9.175, 4.836, 8.816], [6.327, 1.685, 5.419], [5.993, 0.391, 6.347], [7.123, 10.269, 10.143], [3.24, 10.008, 11.666], [0.166, 2.249, 6.052], [3.303, 5.57, 6.494], [10.471, 5.28, 12.363], [5.41, 5.811, 7.885], [2.508, 6.942, 6.911], [4.807, 10.116, 11.251], [5.564, 2.885, 11.518], [7.684, 8.892, 9.474], [2.224, 7.022, 8.504], [3.272, 8.268, 6.419], [9.987, 6.098, 8.149], [8.67, 9.215, 6.71], [1.891, 0.118, 5.878], [8.311, 8.026, 10.698], [4.352, 3.371, 7.755], [6.303, 1.525, 12.114], [10.084, 5.055, 5.747], [0.534, 0.724, 6.581], [9.713, 4.182, 10.195], [1.067, 7.062, 6.2], [2.674, 0.88, 12.326], [6.112, 4.245, 12.25], [8.748, 9.251, 8.331], [8.274, 3.358, 5.338], [9.363, 3.619, 7.777], [5.638, 2.512, 8.344], [3.954, 3.013, 11.729], [6.358, 10.471, 11.564], [4.465, 6.358, 12.956], [0.507, 4.348, 11.133], [4.597, 10.316, 5.779], [0.81, 0.624, 8.211], [6.348, 6.304, 9.085], [2.585, 2.216, 11.4], [3.172, 7.258, 12.51], [2.168, 0.381, 9.101], [7.698, 5.417, 9.08], [7.155, 9.417, 12.588], [1.654, 5.058, 10.217], [0.225, 7.557, 19.365], [0.247, 8.853, 20.989], [7.28, 8.854, 20.962], [2.003, 0.746, 24.23], [1.964, 10.266, 20.472], [0.335, 6.125, 20.824], [3.752, 7.145, 24.661], [3.752, 9.952, 24.602], [7.25, 9.954, 24.61], [7.254, 1.895, 24.66], [3.752, 4.703, 24.607], [7.22, 0.888, 20.786], [7.191, 3.612, 21.009], [5.58, 6.408, 18.84], [8.992, 4.749, 22.654], [1.902, 8.918, 18.956], [9.001, 7.471, 22.846], [9.001, 0.749, 24.232], [5.501, 9.997, 22.648], [8.635, 0.98, 16.048], [3.772, 4.564, 16.374], [5.498, 10.287, 20.475], [3.724, 0.886, 20.591], [2.002, 5.997, 24.234], [1.962, 6.407, 18.847], [4.163, 9.745, 16.122], [8.991, 9.998, 22.648], [5.572, 1.192, 18.85], [7.25, 4.705, 24.615], [5.501, 4.749, 22.653], [5.503, 0.748, 24.233], [5.594, 3.715, 18.905], [5.497, 5.008, 20.489], [3.73, 8.862, 20.907], [3.752, 1.893, 24.66], [0.253, 3.334, 23.134], [0.196, 2.399, 19.316], [2.024, 5.002, 20.486], [2.0, 4.745, 22.651], [8.994, 3.686, 19.184], [3.754, 8.583, 23.131], [2.003, 2.218, 22.842], [5.502, 7.47, 22.848], [2.0, 9.994, 22.647], [3.787, 7.654, 19.21], [9.006, 5.039, 20.618], [0.25, 9.953, 24.599], [0.253, 7.145, 24.66], [8.986, 1.151, 19.034], [0.256, 0.902, 20.766], [0.253, 8.582, 23.13], [1.949, 3.649, 18.989], [7.252, 3.338, 23.137], [8.996, 10.263, 20.541], [7.254, 7.147, 24.662], [3.753, 3.334, 23.134], [0.29, 3.604, 21.001], [7.294, 2.385, 19.365], [0.254, 1.894, 24.659], [9.001, 5.999, 24.237], [5.504, 2.221, 22.848], [7.176, 6.148, 20.799], [7.289, 7.601, 19.323], [5.503, 5.998, 24.238], [9.002, 2.222, 22.846], [0.251, 4.703, 24.605], [5.544, 8.913, 19.008], [3.661, 2.356, 19.162], [3.768, 6.151, 20.625], [2.002, 7.468, 22.844], [3.769, 3.593, 20.885], [7.252, 8.588, 23.134], [5.96, 0.804, 16.409], [3.366, 8.812, 16.344], [2.152, 8.775, 15.935], [7.757, 2.678, 17.155], [3.772, 7.736, 17.04], [1.893, 6.248, 16.395], [8.991, 7.757, 16.679], [10.045, 2.368, 17.061], [9.07, 8.957, 18.994], [7.883, 7.176, 17.081], [4.246, 3.375, 16.313], [9.0, 6.456, 19.221], [6.365, 5.097, 16.887], [8.963, 8.705, 15.879], [8.837, 2.013, 16.748], [10.196, 7.358, 17.134], [1.876, 1.147, 18.836], [3.145, 7.075, 10.91], [5.304, 3.14, 15.629], [0.24, 10.171, 16.906]]}, "structure_after_r2SCAN": {"cell_angstrom": [10.5, 10.5, 30.0], "elements": "O Si O O O O O O O O O O O Si Si Si O O Si Si O O O O Si Si O Si Si O Si O Si O O O O Si O Si Si O O O Si O O O O O Si O O O O O O O Si O Si O Si O O Si Si Si Si O O O Hf O O Hf Hf O O O O O O O O O O O O Hf O O O Hf O Hf O O O O O O Hf O Hf O O Hf Hf Hf O O Hf O O O Hf Hf O O O O Hf O Hf Hf O Hf O Hf O Hf O O Hf Hf O O O Hf O O O Hf Sr C O O O Sr C O O O C O Sr O C O O O O Sr", "tags": "01100111000100001100110111110001100100111000001010010110000111100011001111121122222111212221111211212221112211212222112211212122112221122211121211111111111111111111", "positions_angstrom": [[9.02, 7.674, 6.219], [7.978, 8.057, 12.33], [3.26, 8.842, 12.763], [6.569, 7.898, 8.829], [5.704, 0.952, 7.871], [1.684, 6.904, 13.142], [7.062, 6.748, 12.69], [2.561, 1.79, 9.818], [7.184, 9.766, 6.281], [5.627, 4.313, 5.653], [6.888, 3.154, 7.538], [1.21, 3.026, 11.728], [9.786, 10.264, 6.179], [10.114, 6.482, 6.557], [3.222, 9.884, 6.499], [6.782, 3.162, 5.91], [9.511, 7.755, 12.91], [2.589, 2.733, 16.339], [4.653, 4.762, 6.919], [9.652, 3.538, 6.194], [5.644, 6.137, 10.527], [0.594, 7.35, 10.752], [3.261, 10.345, 8.051], [5.828, 2.807, 9.906], [5.822, 5.865, 12.107], [1.882, 6.652, 10.008], [2.234, 9.801, 10.345], [0.252, 6.911, 12.288], [9.175, 4.836, 8.816], [6.327, 1.685, 5.419], [5.993, 0.391, 6.347], [7.101, 10.296, 10.09], [3.229, 10.007, 11.65], [0.166, 2.249, 6.052], [3.303, 5.57, 6.494], [10.441, 5.31, 12.319], [5.41, 5.811, 7.885], [2.508, 6.942, 6.911], [4.78, 10.119, 11.185], [5.546, 2.91, 11.506], [7.68, 8.898, 9.486], [2.224, 7.022, 8.504], [3.272, 8.268, 6.419], [9.987, 6.098, 8.149], [8.67, 9.215, 6.71], [1.891, 0.118, 5.878], [8.296, 8.051, 10.723], [4.352, 3.371, 7.755], [6.246, 1.534, 12.08], [10.084, 5.055, 5.747], [0.534, 0.724, 6.581], [9.713, 4.164, 10.181], [1.067, 7.062, 6.2], [2.697, 0.89, 12.312], [6.119, 4.258, 12.234], [8.748, 9.251, 8.331], [8.274, 3.358, 5.338], [9.363, 3.619, 7.777], [5.638, 2.512, 8.344], [3.938, 3.053, 11.681], [6.328, 10.49, 11.512], [4.479, 6.367, 12.953], [0.501, 4.348, 11.127], [4.597, 10.316, 5.779], [0.81, 0.624, 8.211], [6.348, 6.304, 9.085], [2.584, 2.227, 11.394], [3.173, 7.251, 12.512], [2.168, 0.381, 9.101], [7.698, 5.417, 9.08], [7.1, 9.447, 12.52], [1.645, 5.056, 10.205], [-0.964, 7.905, 18.717], [-0.958, 9.218, 20.31], [6.1, 9.216, 20.276], [0.81, 1.107, 23.553], [0.776, 10.628, 19.796], [-0.853, 6.48, 20.165], [2.559, 7.506, 23.985], [2.559, 10.313, 23.926], [6.058, 10.315, 23.933], [6.061, 2.256, 23.984], [2.56, 5.063, 23.931], [6.024, 1.249, 20.13], [6.017, 3.98, 20.332], [4.397, 6.771, 18.149], [7.8, 5.11, 21.977], [0.704, 9.288, 18.272], [7.808, 7.831, 22.17], [7.809, 1.109, 23.556], [4.308, 10.358, 21.972], [7.388, 1.17, 15.427], [2.681, 4.89, 15.688], [4.304, 10.649, 19.813], [2.528, 1.25, 19.934], [0.81, 6.358, 23.558], [0.78, 6.772, 18.212], [2.815, 10.124, 15.52], [7.799, 10.358, 21.971], [4.366, 1.557, 18.213], [6.058, 5.066, 23.939], [4.309, 5.11, 21.976], [4.311, 1.108, 23.557], [4.431, 4.083, 18.224], [4.311, 5.37, 19.812], [2.541, 9.224, 20.223], [2.559, 2.254, 23.983], [-0.94, 3.694, 22.458], [-0.999, 2.747, 18.631], [0.834, 5.357, 19.819], [0.807, 5.105, 21.975], [7.8, 4.06, 18.471], [2.562, 8.943, 22.454], [0.81, 2.579, 22.166], [4.31, 7.831, 22.172], [0.807, 10.354, 21.97], [2.61, 8.015, 18.542], [7.812, 5.384, 19.942], [-0.943, 10.313, 23.923], [-0.94, 7.506, 23.983], [7.787, 1.515, 18.394], [-0.929, 1.262, 20.082], [-0.94, 8.943, 22.453], [0.75, 4.03, 18.287], [6.06, 3.699, 22.46], [7.806, 10.611, 19.866], [6.061, 7.507, 23.986], [2.56, 3.694, 22.457], [-0.908, 3.96, 20.308], [6.106, 2.733, 18.71], [-0.939, 2.254, 23.982], [7.808, 6.36, 23.561], [4.312, 2.581, 22.171], [5.972, 6.518, 20.126], [6.097, 7.959, 18.656], [4.311, 6.359, 23.561], [7.81, 2.582, 22.169], [-0.942, 5.064, 23.928], [4.363, 9.288, 18.324], [2.459, 2.71, 18.499], [2.588, 6.515, 19.952], [0.81, 7.828, 22.168], [2.576, 3.953, 20.196], [6.059, 8.948, 22.457], [4.696, 1.078, 15.849], [2.084, 9.124, 15.686], [0.892, 9.009, 15.232], [6.548, 2.928, 16.477], [2.547, 8.066, 16.368], [0.741, 6.444, 15.854], [7.862, 7.953, 15.95], [8.826, 2.592, 16.356], [7.885, 9.33, 18.277], [6.735, 7.464, 16.386], [3.112, 3.683, 15.621], [7.807, 6.828, 18.584], [5.217, 5.382, 16.252], [7.891, 8.769, 14.998], [7.609, 2.237, 16.08], [9.035, 7.63, 16.504], [0.703, 1.517, 18.172], [3.148, 7.065, 10.907], [4.145, 3.409, 14.919], [-0.986, 10.406, 16.227]]}, "run_times": ["melt and quench of 2 cells with the learned potential PET-MAD, 64 runs (164 atoms): 3,120 to 6,365 s each on 4 vCPUs (AMD EPYC, Intel Xeon).", "r²SCAN relaxation, 126 runs (164 atoms): 110 to 1,113 s each on 16 vCPUs (AMD EPYC, Intel Xeon).", "HSE06 single point, 4 runs (164 atoms): 417 to 576 s each on 16 vCPUs (AMD EPYC)."]}